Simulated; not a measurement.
{"step": "MoO2Cl2* → MoO2Cl* + Cl*", "covered_by": "B*, 26 in the cell, or 23.2 a nm²", "face": "Mo(110)", "about": "Part of a network of reactions for the thermal atomic layer deposition of Mo on itself. The slab was cut from the crystal at rev-vdW-DF2's lattice (a = 3.149 Å), and is 6.7 Å thick, with its lowest 50% of atoms held. In rev-vdW-DF2's tests of this slab with Cl, CO and an adatom, a finer k-mesh than the energies' moved an energy of adsorption by up to 0.03 eV (1.5%), a wider cell (where the site was the same) by 0.02 eV (0.8%), and more held layers by 0.02 eV (0.9%), where the percentages are of those energies' mean size. ", "method": "Plane-wave PAW DFT in our DFT code. rev-vdW-DF2 made the structures and vibrations, from starts that learned potentials proposed, and r²SCAN+rVV10, optB88-vdW and RPBE are single points on those structures. optB88-vdW is close kin to rev-vdW-DF2, so their agreement shows little. RPBE has no dispersion, so it binds large fragments too weakly, to the slab and to each other. A star marks what is adsorbed. Energies are electronic, with no zero-point energy unless they say so. PET-MAD ran with D3 dispersion. The slab is Mo64, with its lowest 32 atoms held, in a cell of 1.12 nm² by 25 Å, with a dipole correction. Its k-mesh is 2×2 shifted for structures and 3×3 for energies, which are extrapolated from a Gaussian smearing of 0.2 eV. Each energy had a search for lower electronic states. rev-vdW-DF2's also tested for a magnet, and the other methods have spin only where it found one. In a bond or a structure the slab's atoms are marked (s) and the layer's (l), and z is from the slab's highest atom under the layer alone. Atoms count as bonded within 1.22 times the sum of their covalent radii plus 0.1 Å, and hollows of different stacking aren't told apart. Wavenumbers are with the slab held still, so by the reduced mass the stretch of a bond to one of its atoms is too low, by up to about half where that atom is much the lighter. The layer is held still too, so the stretch of a heavy atom's bond to one of its light atoms can be several times too low. The layer serves as the surface. Its atoms stay near their places in the lowest arrangement found in which all touch the slab, and none of the slab's moves by over about 1.8 Å. Each energy is taken against that layer alone. Whatever the equation names is added to the whole layer. Whether such a layer would form, or last at a process's temperature, isn't tested here. Each reactant and product is at its lowest found, in a cell of its own with the whole layer. But MoO2Cl2* was sought by landing the free molecule, so a lower form may lie behind a barrier. A path may pass through such a form, and the values still count from the given one.", "the_layer_alone_in_rev-vdW-DF2": {"copies_by_their_bonds": {"B to 3 Mo": 22, "B to 4 Mo": 4}, "contacts_of_bonding_length_between_copies": {"B–B": 40}}, "search": "The learned potential PET-MAD began 18 scans and 40 guesses with the bonds half made, and refined the lowest. DFT tried 1 of its lowest paths, and a lower one may exist. Moves between sites are taken to be faster than the step.", "known_errors": ["Against 15 barriers of small molecules on Ru, Rh, Ir and NiAl, derived from measurements (three are those of functionals that match molecular beams, one of them RPBE), the mean absolute error was 0.41 eV (46% of the mean size) in rev-vdW-DF2, 0.50 (55%) in r²SCAN+rVV10, 0.35 (39%) in optB88-vdW and 0.16 (18%) in RPBE. On average rev-vdW-DF2 put the 7 from the gas 0.56 eV (77%) too low, the 5 splittings on the surface 0.29 eV (31%) too low and the 3 recombinations 0.28 eV (22%) too high. In rev-vdW-DF2, 29 differences between them of over 0.2 eV (0.87 on average) were 58% off, and 86% had the right sign. So rev-vdW-DF2 missed our pass mark (0.2 eV and 25%, with differences under 50% off and 85% right in sign). RPBE met it. Trends between faces are barely tested. No measured case had a halogen, a precursor or a large ligand, or was on Mo or a silicide.", "In all 26 whole reactions that were checked against tabulated enthalpies (of metal halides, carbonyls and RuO₄), all four methods put the way from the gaseous precursor to the film too far uphill, by a mean 1.6 to 1.9 eV a molecule (47% to 57% of the mean size). Their spread doesn't show this error, and how it's shared among the steps is unknown.", "That check is of clean faces. Among spectators only two values were checked, water's binding among O on Ru and CO's barrier to burning among O on Rh (with 0.44 of a layer, against the measured 0.5), and the mean absolute error was 0.18 eV (20% of the mean size) in rev-vdW-DF2, 0.33 (37%) in r²SCAN+rVV10, 0.18 (21%) in optB88-vdW and 0.27 (30%) in RPBE. These are too few for a pass.", "A lower arrangement may exist. A fragment that is no step's reactant has seldom had such a start.", "Of 161 random states and tops on covered faces, a search twice as long from another seed found one lower by over 0.1 eV for 29 (18%), by 1.12 eV at most, and only a higher one for 25. It found one for 1 of the 2 that had none.", "In 14 random cases with no spin in the narrower cells, VASP's r²SCAN+rVV10 gave the saddles' heights over their two ends within 0.008 eV of this program's on average (1.0% of their mean size), and 0.04 eV at worst."], "outcome": "The top is a saddle that was converged on DFT's forces, with a negative curvature along its mode. DFT relaxations from its two sides gave the structures before and after it. Those could stop at 0.05 eV/Å, so either may be a shelf and no true minimum.", "top_above_the_reactants_eV": {"covered": {"rev-vdW-DF2": 0.48, "r²SCAN+rVV10": 0.58, "optB88-vdW": 0.52, "RPBE": 0.69, "range": "0.21 eV, 37% of their mean size (0.10 eV without RPBE)"}}, "top_above_the_free_molecule_eV": {"covered": {"rev-vdW-DF2": -1.35, "r²SCAN+rVV10": -1.34, "optB88-vdW": -1.39, "RPBE": 0.22, "range": "1.61 eV, 150% of their mean size (0.05 eV without RPBE)", "signs": "differ, but only by RPBE's"}, "clean": {"rev-vdW-DF2": -4.68, "r²SCAN+rVV10": -5.19, "optB88-vdW": -4.69, "RPBE": -2.68}}, "rates": {"about": "By transition-state theory, at kT/h over the highest in free energy of the top and the two sides, with no tunnelling, diffusion or count of equivalent paths. Where two fragments meet, a constant is per site, and is to be multiplied by both coverages. The adsorbate's atoms vibrate harmonically on a rigid slab, with imaginary modes and those under 50 cm⁻¹ raised to that, which understates the entropy of what is loosely bound. They leave out the layer's own vibrations and the entropy of its arrangements. The products apart have no energy here, so no rise to them is counted.", "°C": [200, 300, 400], "forward": {"rev-vdW-DF2_zero_point_change_to_the_top_eV": -0.01, "rev-vdW-DF2_prefactor_over_the_top_at_300_°C_per_s": "2.0e+12", "log10_rate_constant_per_s": {"rev-vdW-DF2": [7.3, 8.2, 8.8], "r²SCAN+rVV10": [6.3, 7.3, 8.1], "optB88-vdW": [6.9, 7.8, 8.5], "RPBE": [5.0, 6.3, 7.2], "range": [2.3, 1.9, 1.6], "range_without_RPBE": [1.0, 0.9, 0.7]}}, "from_the_gas": {"about": "Of an ideal gas that is trapped at every collision, and then either leaves or takes this step, on 15 sites a nm².", "collisions_per_site_and_s_at_10_Pa": [5700.0, 5200.0, 4800.0], "log10_chance_per_collision": {"rev-vdW-DF2": [0.0, 0.0, 0.0], "r²SCAN+rVV10": [0.0, 0.0, 0.0], "optB88-vdW": [0.0, 0.0, 0.0], "RPBE": [-8.4, -7.8, -7.4], "range": [8.4, 7.8, 7.4], "range_without_RPBE": [0.0, 0.0, 0.0]}}}, "in_rev-vdW-DF2": {"apart": {"MoO2Cl2*": "Mo to 1 B; O to 1 B", "Cl*": "Cl to 1 B"}, "along_the_path": {"before": {"eV_against_the_top_on_the_structures_mesh": -0.47, "parting_Mo1–Cl2_Å": 2.3, "bonded": "Mo to 1 B; O to 1 B"}, "top": {"eV_against_the_top_on_the_structures_mesh": 0.0, "parting_Mo1–Cl2_Å": 2.59, "bonded": "Mo to 2 B; Cl to 1 B; O to 1 B"}, "after": {"eV_against_the_top_on_the_structures_mesh": -0.83, "parting_Mo1–Cl2_Å": 4.29, "bonded": "Mo to 2 B; Cl to 1 B; O to 1 B"}}, "at_the_top": {"bonds_to_the_slab_Å": {"Mo1–B(l)": [2.39, 2.62], "Cl2–B(l)": [2.3], "O5–B(l)": [1.35]}, "own_bonds_Å": {"Mo1–Cl2": 2.59, "Mo1–Cl3": 2.3, "Mo1–O4": 1.67, "Mo1–O5": 1.91}, "bader_charge_e": -0.84, "bader_charges_e": {"Mo1": 2.01, "Cl2": -0.43, "Cl3": -0.45, "O4": -0.67, "O5": -1.29}, "work_function_eV": {"the_layer_alone": 5.95, "with_it": 6.05}, "wavenumbers_cm-1": "101i 51 78 93 124 140 174 178 229 242 331 344 393 840 987", "structure_Å": "Mo1 0.00 0.00 3.48; Cl2 -2.52 -0.50 3.80; Cl3 0.34 -2.16 4.18; O4 1.01 0.79 4.55; O5 -0.79 1.51 2.60; B(l) 1.39 -0.16 1.54; B(l) -0.22 -0.97 1.06; B(l) -3.32 -0.58 1.65; B(l) -1.50 1.98 1.56"}}, "doubts": ["Some of these results are doubtful; see the notes after them."], "notes_on_the_results": {"doubts": ["On PET-MAD 51 of 64 starts of MoO2Cl2* on the clean face broke up, so it may split as it lands. Its state is only the lowest that stayed whole."]}, "run_times": ["a search for a fragment's layers with the learned potential PET-MAD (90 atoms): 1,291 s on 16 vCPUs (AMD EPYC).", "anneals by molecular dynamics, and relaxations with a learned potential, and not DFT (90 atoms): 108 s on one shared H100.", "relaxations with a learned potential, and not DFT (90 atoms): 1 s on one shared H100.", "rev-vdW-DF2 relaxation of a slab in our DFT code, 5 runs (90 atoms): 45 to 81 s each on 16 vCPUs (AMD EPYC).", "rev-vdW-DF2 single point on a slab in our DFT code, with a search for lower electronic states, 4 runs (90 to 95 atoms): 34 to 556 s each on 16 vCPUs (AMD EPYC, Intel Xeon).", "a search for a fragment's poses with the learned potential PET-MAD (95 atoms): 442 s on 16 vCPUs (Intel Xeon).", "a search for a step's saddles with the learned potential PET-MAD (95 atoms): 2,324 s on 16 vCPUs (Intel Xeon).", "rev-vdW-DF2 search for a saddle and its ends in our DFT code, with the learned potential PET-MAD choosing the steps (95 atoms): 5,909 s on 16 vCPUs (Intel Xeon).", "r²SCAN+rVV10 single point on a slab in our DFT code, with a search for lower electronic states, 2 runs (90 to 95 atoms): 152 to 268 s each on 16 vCPUs (AMD EPYC, Intel Xeon).", "optB88-vdW single point on a slab in our DFT code, with a search for lower electronic states, 2 runs (90 to 95 atoms): 79 to 150 s each on 16 vCPUs (AMD EPYC, Intel Xeon).", "RPBE single point on a slab in our DFT code, with a search for lower electronic states, 2 runs (90 to 95 atoms): 103 to 146 s each on 16 vCPUs (AMD EPYC, Intel Xeon).", "rev-vdW-DF2 force constants of an adsorbate by finite differences in our DFT code (95 atoms): 2,175 s on 16 vCPUs (Intel Xeon)."]}